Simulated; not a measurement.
{"formula": "HoFeO3", "space_group": "Pnma", "property": "refractive index and optical absorption", "method": {"name": "r²SCAN+U by independent particles, moved to HSE06's gap, without excitons, local fields, phonons or spin–orbit coupling", "program": "our DFT code", "known_error": "We have no test on magnets or with 4f electrons held in the core, and in our tests on 54 other crystals with direct gaps over 1.2 eV, it missed the refractive index measured below the gap by 3% on average."}, "notes": ["In a magnet one shift for all transitions is crude, and those within an ion's own shell, which colour many such crystals, are missing. The 4f electrons of Ho are held in the core, so every transition from or to them is missing, and the real crystal can absorb light below these onsets.", "The onsets share the error of HSE06's gap. In our tests on 44 magnetic insulators of 3d metals, HSE06 missed the measured gap, mostly an edge of absorption, by 0.7 eV on average, and was usually too wide.", "Coordinates of k are in the reciprocal axes of the conventional cell.", "The remaining notes are on the crystal's structure and ground state.", "Ho is calculated as trivalent, with its 4f electrons held in the core, so their moment and levels are left out. Its PAW file is pslibrary's, regenerated with an added f projector that was set by agreement with VASP.", "In our tests on oxides, the gap in r²SCAN with a U missed measured ones by 0.5 eV on average, and was about as often too wide as too narrow.", "r²SCAN+U can choose the wrong magnetic order, or give one to a crystal that really has none."], "structure": {"cell": {"a": 5.587, "b": 7.601, "c": 5.25}, "sites": [["Ho", "4c", 0.0707, 0.25, 0.4795], ["Fe", "4a", 0, 0, 0], ["O", "4c", 0.4574, 0.25, 0.6166], ["O", "8d", 0.1948, 0.5597, 0.6917]], "relaxed_in": "r²SCAN+U (U = 2.5 eV on Fe)", "starting_structure": "a measured one from the Crystallography Open Database"}, "values": {"refractive_index_at_long_wavelengths": 2.17, "electronic_permittivity": 4.72, "refractive_index_at_589_nm": 2.25, "refractive_index_at_589_nm_by_polarisation": {"along a": 2.28, "along b": 2.22, "along c": 2.26}, "birefringence_at_long_wavelengths": 0.05, "birefringence_at_589_nm": 0.058, "abbe_number": 19, "onset_of_direct_absorption_at_1_per_μm_eV": 3.73, "onset_above_band_gap_eV": 0.08, "onset_of_direct_absorption_at_10_per_μm_eV": 3.94, "direct_absorption_at_589_nm_per_μm": 0, "efficiency_of_an_ideal_solar_cell_0.5_μm_thick_by_direct_absorption_percent": 0.5}, "measured": ["The measured optical gap is 2.07 eV, taking the gap as direct, at room temperature, from a Tauc plot of absorbance, on a polycrystal, taken here to be of the form with space group Pnma (Kotnana and Jammalamadaka, arXiv:1606.01698, 2016). The calculation holds the 4f electrons of Ho in the core, and so leaves out their levels, which may set a measured gap.", "A measured optical gap includes the effect of vibrations, which usually narrow it, by as much as 1 eV in the widest gaps. The exciton's binding lowers it too, and only some calculations include that. It can lie above a calculated one where the gap is indirect or forbidden, or where it is read from a Tauc plot, which depends on the kind of transition that is assumed.", "Measured: size of the birefringence 0.042 (orthorhombic perovskite, at 633 nm)."], "ground_state": {"method": "r²SCAN+U", "program": "our DFT code", "energy_above_hull_meV_per_atom": 0, "magnetic_order_without_4f_moments": "antiferromagnetic"}, "notes_on_the_results": {"notes": ["Every transition is moved up by 0.96 eV, which makes the least direct gap 3.65 eV, as in HSE06. That is also its band gap.", "The transition across r²SCAN+U's least direct gap, at the zone-boundary point k = (0, 0.5, 0.5), is weak: its Kane energy 2|p|²/m is 0.14 eV, as a mean over polarisations (0.00 along a, 0.40 along b and 0.03 along c). The first transition at that point whose mean Kane energy is 1 eV or more lies 1.29 eV higher.", "Some polarisation reaches 1 per μm at 3.69 eV, and at 3.87 eV all of them do, a spread of 0.18 eV. By axis, it is first reached at 3.73 eV along a, 3.69 eV along b and 3.87 eV along c.", "Up to 11 eV, the mean ε₂, smoothed, has peaks of 3.5 at 4.2 eV, 7.3 at 5.2 eV and 5.3 at 9.8 eV."]}, "run_times": {"this_property": ["Our DFT code, HSE06 single point with band energies (20 atoms, 32 k-points, bands at 1 k-point, spin-polarised): 2.4 min on 16 vCPUs (AMD EPYC).", "Our DFT code, r²SCAN+U single point with independent-particle optics, 2 runs (20 atoms, 180 k-points, spin-polarised): 46 s (1 k-point for the optics, 70 empty bands) and 17 min (93 empty bands) on 16 vCPUs (AMD EPYC).", "Together these used 5.2 vCPU-hours."]}}